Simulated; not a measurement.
{"formula": "Li3SrMnN3", "space_group": "R-3", "property": "surface energy and band edges", "of": {"face": "(1 0 -1 4)", "termination": "Li (out of LiN), with N (out of LiN) at 0.52 Å and Li at 0.83 Å beneath it as cut"}, "method": {"name": "r²SCAN on a slab, with HSE06 for the band edges that are marked so", "program": "dft", "known_error": "Magnets with a gap are untested, and on ten faces of other crystals ionisation energies were on average 0.8 eV too low in r²SCAN and 0.4 eV off in HSE06, and up to 1.7 and 1.1 too low."}, "notes": ["The slab was started in the crystal's magnetic order, and no other was tried at the face.", "The band edges are the crystal's own, and leave out the face's states in the gap.", "The moments are sizes, for each element's outermost atoms, however deep those lie. Each is within a sphere whose radius is about 0.4 of its atom's shortest bond, so a change in that bond at the face changes the value by that alone.", "The cut isn't flat, but goes round some atoms.", "The cut breaks 11.2 Li–N (2.06 to 2.22 Å), 11.2 Sr–N (2.62 to 2.76 Å) and 1.9 Mn–Mn (2.52 Å) bonds per nm², for the two new faces together.", "The slab's atoms weren't shaken in DFT, so any distortion that orders the orbitals at the face may have been missed. In our tests with a U on six faces whose ions have a choice of orbitals, shaking lowered two surface energies, by 12 and 23%.", "The slab is bare and stoichiometric. A learned potential (PET-OMat) chose its cut and starting positions, from which r²SCAN relaxed it, with its middle held. A reconstruction may have been missed.", "The remaining notes are on the crystal's structure and ground state.", "r²SCAN can choose the wrong magnetic order, or give one to a crystal that really has none."], "caution": "Some of these results are doubtful; see the notes after them.", "structure": {"cell": {"a": 5.822, "c": 18.981}, "sites": [["Li", "18f", 0.0256, 0.3933, 0.3691], ["Sr", "6c", 0, 0, 0.1625], ["Mn", "6c", 0, 0, 0.4335], ["N", "18f", 0.0052, 0.2945, 0.5903]], "relaxed_in": "r²SCAN", "starting_structure": "a measured one from the Crystallography Open Database", "slab": {"atoms": 80, "thickness_A": 17.3, "surface_cell": {"a": 5.82, "b": 9.23, "gamma": 90.0}}}, "values": {"surface_energy_J_per_m2": 1.0, "ionisation_energy_eV": 2.9, "electron_affinity_eV": 1.51, "ionisation_energy_hse06_eV": 3.67, "electron_affinity_hse06_eV": 1.0, "gap_at_face_eV": 0.82, "filled_surface_states_above_valence_top_eV": 0.3, "empty_surface_states_below_conduction_bottom_eV": 0.28, "tensile_surface_stress_averaged_over_directions_N_per_m": 0.7, "outer_atoms_move_out_from_slab_middle_A": {"Li": -0.2}, "moment_within_spheres_of_topmost_atoms_μB": {"Mn": 0.85}, "their_moment_within_spheres_in_the_crystal_μB": {"Mn": 1.7}}, "ground_state": {"method": "r²SCAN", "program": "dft", "energy_above_hull_meV_per_atom": 0, "magnetic_order": "antiferromagnetic"}, "notes_on_the_results": {"notes": ["Those differ slightly, which adds to the error of any difference between the runs, and can by itself fail a check.", "The remaining notes are on the crystal's structure and ground state.", "Without a U, the gap in r²SCAN of a compound with moments on an open d shell can be several times too narrow."]}, "run_times": {"this_property": ["The learned potential PET-OMat, first guess at the structure, which DFT may not use (16 atoms): 10 s on 4 vCPUs (AMD EPYC).", "The learned potential PET-OMat, screening and relaxations of candidate slabs, 4 runs: from 89 s (at most 96 atoms, 1 face) to 6.2 min (at most 96 atoms, 12 faces) on 16 vCPUs (Intel Xeon), summing to 13 min.", "r²SCAN relaxation in a fixed cell, 8 runs (spin-polarised, cell with vacuum): from 21 s (32 atoms, 9 k-points, 5 steps) to 2.8 min (80 atoms, 12 k-points, 5 steps) on 16 vCPUs (AMD EPYC), summing to 9.1 min.", "r²SCAN single point, 12 runs (spin-polarised): from 12 s (32 atoms, 16 k-points, cell with vacuum) to 2.8 min (80 atoms, 20 k-points, cell with vacuum) on 16 vCPUs (AMD EPYC), summing to 13 min.", "r²SCAN single point (32 atoms, 9 k-points, spin-polarised, cell with vacuum): 31 s on 4 vCPUs (AMD EPYC).", "r²SCAN single point, 3 runs (16 atoms, spin-polarised): from 17 s (4×4×4 k-mesh) to 2.0 min (200 k-points) on 4 vCPUs (Intel Xeon), summing to 3.2 min.", "r²SCAN single point with band energies, 3 runs (spin-polarised, cell with vacuum): from 45 s (48 atoms, 16 k-points, bands at 14 k-points) to 4.2 min (80 atoms, 20 k-points, bands at 22 k-points) on 16 vCPUs (AMD EPYC), summing to 8.2 min.", "r²SCAN single point with band energies (16 atoms, 50 k-points, bands at 1 k-point, spin-polarised): 11 s on 4 vCPUs (AMD EPYC).", "HSE06 single point with band energies (16 atoms, 50 k-points, bands at 2 k-points, spin-polarised): 41 s on 16 vCPUs (AMD EPYC).", "HSE06 single point, 4 runs (spin-polarised, cell with vacuum): from 67 s (32 atoms, 9 k-points) to 7.0 min (32 atoms, 16 k-points) on 16 vCPUs (AMD EPYC), summing to 13 min.", "r²SCAN relaxation in a fixed cell (32 atoms, 9 k-points, spin-polarised, cell with vacuum, 5 steps): 2.1 min on 16 vCPUs (AMD EPYC).", "Together these used 16 vCPU-hours.", "These runs were for 4 cuts of its faces together."]}}